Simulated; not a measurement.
{"material": "I4/mmm Hf₃Te₂(001) on P6₃/mmc Tl(10-10)", "family": "joints between two conductors", "design": {"substrate": "Tl", "film": "Hf3Te2", "fit": 1}, "method": "One abrupt interface between two stoichiometric slabs in vacuum, at 0 K, with the film strained to the substrate. Indices are on the axes of each space group's standard setting. Each crystal was relaxed beforehand in r²SCAN+rVV10 in VASP. The learned potential PET-MAD ranked its faces and endings, and with D3 chose the arrangement, and but for magnetic metals and some other magnets set the film's thinning and inner displacements and each slab's far face, which DFT holds as they are. r²SCAN+rVV10 in our DFT code (PAW, 480 eV, dipole correction) relaxed up to 6 Å on each side of the interface, and the same atoms of each slab alone, for up to three pairs of endings. The values are those of the pair with the highest work of separation less the cost of its two cuts, which is the potential's less what the bare slabs gain in DFT.", "check_against_measurements": {"summary": "The works were compared with published values for 30 pairs. The 6 pairs of solid elements, whose values rest on estimated surface energies, were 0.27 J/m² off (root mean square), but the 24 of a metal on a carbide, nitride or boride, mostly measured as liquid drops and then raised by 28% (the median by which the solid metals' calculated surface energies exceed their liquids' measured surface tensions), were 1.3 J/m² too high on average, and their differences hardly beat predicting none (1.15 against 1.26 J/m²). The work functions of 41 faces, nearly all of elements, were 0.31 eV off, and 0.11 eV too low on average. Works between other compounds, and the distance, are unchecked. About a fifth of the library was added after this comparison: most of its magnets, ordered alloys and semimetals, every crystal of over 24 atoms, and those with Pr, Nd or a noble gas.", "properties": {"work of separation": {"bar": "missed, with an error in a change of 1.18 J/m², against a bar of 0.45 and 1.44 for predicting no change", "least_change_taken_as_resolved": "1.45 J/m²"}, "contact potential": {"bar": "missed, with an error in a change of 0.41 eV, against a bar of 0.30 and 0.82 for predicting no change", "least_change_taken_as_resolved": "0.45 eV"}}}, "warnings": ["Nothing tests how far the two crystals would react in time, or whether this interface could be grown. Other faces, endings or oxygen contents can give very different values."], "substrate": {"formula": "Tl", "space_group": "P6_3/mmc", "lattice_lengths_A": [3.499, 3.499, 5.533], "face": "(10-10)", "cells_in_the_ending": 1, "outer_planes_before_relaxing": "Tl, Tl at 1.0 Å", "bare_work_function_eV": 3.6}, "film": {"formula": "Hf3Te2", "space_group": "I4/mmm", "lattice_lengths_A": [3.68, 3.68, 18.276], "face": "(001)", "cells_in_the_ending": 1, "outer_planes_before_relaxing": "Te, Hf at 1.3 Å", "on_the_relaxed_bare_face": "each element's outermost atom lies at a depth of 0.0 Å for Te and 1.3 Å for Hf", "note": "The lattice lengths are the unstrained crystal's, and the bare levels the strained film's.", "bare_work_function_eV": 4.03}, "fit": "3 cells of Hf₃Te₂(001) on 2 of Tl(10-10), with [010] along [1-210], in 38.7 Å² and 46 atoms; the film is strained by +0.2% and −4.9% in the plane and +1.6% along its normal", "values": {"work_of_separation_J_per_m2": 0.53, "shortest_distance_across_A": 3.47, "contact_potential_eV": 0.43}, "standard_errors": {}, "definitions": {"work_of_separation_J_per_m2": "The energy to part the interface into two relaxed slabs, with the film still strained.", "shortest_distance_across_A": "The shortest distance between an atom of the substrate and one of the film.", "contact_potential_eV": "The film's work function less the substrate's, on the bare faces that join."}, "search": ["the learned potential PET-MAD, with D3's dispersion, relaxed 32 placings, and has a work of separation of 0.55 J/m² for this one", "Tl ends, before relaxing and in one cell of its face, in Tl, Tl at 1.0 Å", "Hf₃Te₂ ends, before relaxing and in one cell of its face, in Te, Hf at 1.3 Å"], "other_endings": [], "bonding": "shortest distance across 3.47 Å (Te–Tl, the film's atom first); contacts within 1.17 times their covalent radii and 0.7 Å of both atoms' shortest: none", "structure": {"cell_A": [[3.499, 0.0, 0.0], [0.0, 11.066, 0.0], [0.0, 0.0, 43.2]], "symbols": "Tl Tl Tl Tl Tl Tl Tl Tl Tl Tl Tl Tl Tl Tl Tl Tl Te Hf Hf Hf Te Te Hf Hf Hf Te Te Hf Hf Hf Te Te Hf Hf Hf Te Te Hf Hf Hf Te Te Hf Hf Hf Te", "substrate_atoms": 16, "positions_from_the_learned_potential_A": [[1.74, 4.15, 7.55], [3.48, 1.39, 8.49], [3.49, 4.15, 10.57], [1.74, 1.39, 11.52], [2.0, 4.14, 13.59], [0.17, 1.39, 14.5], [0.34, 4.14, 16.66], [2.05, 1.38, 17.51], [1.74, 9.69, 7.55], [3.48, 6.92, 8.49], [3.49, 9.68, 10.57], [1.74, 6.92, 11.52], [2.0, 9.7, 13.59], [0.17, 6.92, 14.39], [0.35, 9.68, 16.65], [2.05, 6.91, 17.31], [2.06, 1.38, 35.65], [0.31, 3.22, 34.3], [2.06, 1.38, 32.59], [0.31, 3.22, 30.86], [2.06, 1.38, 29.51], [0.31, 3.22, 26.4], [2.06, 1.38, 25.06], [0.31, 3.21, 23.32], [2.06, 1.38, 21.58], [0.31, 10.58, 20.24], [2.06, 8.75, 35.65], [0.31, 10.6, 34.3], [2.06, 8.75, 32.59], [0.31, 10.6, 30.86], [2.06, 8.76, 29.51], [0.31, 10.6, 26.4], [2.06, 8.76, 25.06], [0.31, 10.61, 23.32], [2.06, 8.76, 21.64], [0.31, 6.91, 20.29], [2.06, 5.07, 35.65], [0.31, 6.91, 34.3], [2.06, 5.07, 32.59], [0.31, 6.91, 30.86], [2.06, 5.07, 29.51], [0.31, 6.91, 26.4], [2.06, 5.07, 25.06], [0.31, 6.91, 23.34], [2.06, 5.06, 21.63], [0.31, 3.24, 20.24]], "relaxed_positions_A": [[1.74, 4.15, 7.55], [3.48, 1.39, 8.49], [3.49, 4.15, 10.57], [1.74, 1.39, 11.52], [1.97, 4.12, 13.59], [0.22, 1.38, 14.6], [0.28, 4.15, 16.68], [2.02, 1.38, 17.55], [1.74, 9.69, 7.55], [3.48, 6.92, 8.49], [3.49, 9.68, 10.57], [1.74, 6.92, 11.52], [1.97, 9.72, 13.59], [0.21, 6.92, 14.44], [0.28, 9.68, 16.68], [2.02, 6.92, 17.31], [2.05, 1.38, 35.72], [0.3, 3.22, 34.37], [2.05, 1.38, 32.66], [0.3, 3.22, 30.93], [2.05, 1.38, 29.59], [0.3, 3.22, 26.47], [2.05, 1.38, 25.13], [0.3, 3.21, 23.38], [2.05, 1.38, 21.62], [0.3, 10.58, 20.28], [2.05, 8.75, 35.72], [0.3, 10.6, 34.37], [2.05, 8.75, 32.66], [0.3, 10.6, 30.93], [2.05, 8.76, 29.59], [0.3, 10.6, 26.47], [2.05, 8.76, 25.13], [0.3, 10.61, 23.38], [2.05, 8.76, 21.68], [0.3, 6.91, 20.33], [2.05, 5.07, 35.72], [0.3, 6.91, 34.37], [2.05, 5.07, 32.66], [0.3, 6.91, 30.93], [2.05, 5.07, 29.59], [0.3, 6.91, 26.47], [2.05, 5.07, 25.13], [0.3, 6.91, 23.4], [2.05, 5.06, 21.68], [0.3, 3.25, 20.28]], "largest_force_eV_per_A": 0.027}, "run_times": ["structure search with the learned potential PET-MAD and D3 (46 atoms): 72 s on 16 vCPUs (AMD EPYC).", "r²SCAN+rVV10 relaxation of a slab in our DFT code, 3 runs (16 to 46 atoms): 18 to 136 s each on 16 vCPUs (AMD EPYC).", "r²SCAN+rVV10 single point of a slab in our DFT code, 3 runs (16 to 46 atoms): 17 to 163 s each on 16 vCPUs (AMD EPYC, Intel Xeon)."]}